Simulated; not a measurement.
{"material": "amorphous Hf₅₈Si₂₄La₁₈ oxide", "nominal_atomic_percent": {"Hf": 19.93, "La": 6.19, "O": 65.64, "Si": 8.25}, "how_its_cells_were_made": "The learned potential PET-MAD-S 1.6 cooled 6 melts of about 99 atoms (starting temperature 4200 to 4500 K) at 93 to 99 K/ps, with its pressure corrected to DFT's, to 45% of their starting temperature, and then to 300 K in a few ps. VASP, in r²SCAN+rVV10 without spin, then relaxed each glass's atoms and volume at 0 K. Springs kept the hot anions from pairing. So fast a quench leaves more disorder than a real glass has, and the composition may really crystallise or unmix.", "cell": "Number 5 of 6. One cell's values scatter about the glass's.", "atoms_in_the_cell": {"Hf": 19, "La": 6, "O": 63, "Si": 8}, "structure": {"method": "A learned potential's quench, last relaxed in r²SCAN+rVV10 by our DFT code.", "cubic_cell_side_angstrom": 10.818, "positions_angstrom": {"Hf": [[5.64, 0.93, 0.6], [4.01, 10.63, 3.25], [6.75, 1.62, 4.04], [2.51, 8.82, 5.82], [1.02, 1.77, 3.89], [0.28, 8.91, 3.53], [2.03, 10.21, 0.32], [4.43, 5.99, 6.72], [1.92, 7.35, 9.05], [1.98, 1.01, 7.66], [9.37, 0.6, 1.77], [3.52, 3.49, 2.25], [6.34, 4.9, 4.2], [2.63, 7.3, 1.82], [3.73, 2.74, 5.41], [1.78, 5.52, 4.54], [9.47, 4.46, 4.48], [5.25, 3.65, 9.66], [10.28, 10.21, 9.1]], "La": [[9.42, 0.12, 5.78], [5.38, 7.84, 9.73], [8.53, 2.92, 9.86], [9.37, 7.03, 10.81], [9.98, 7.36, 6.88], [5.44, 0.25, 7.04]], "O": [[3.79, 7.37, 8.1], [1.91, 1.51, 5.65], [8.26, 6.06, 3.62], [1.0, 6.34, 0.88], [3.93, 2.01, 7.24], [5.12, 4.29, 5.8], [7.98, 5.05, 6.05], [6.22, 6.35, 7.67], [5.77, 1.73, 9.5], [9.42, 8.16, 2.27], [4.53, 2.8, 0.66], [3.17, 10.21, 7.03], [9.82, 4.68, 0.57], [0.11, 8.15, 9.42], [3.02, 5.44, 2.63], [3.93, 4.59, 8.42], [1.4, 7.24, 3.55], [6.89, 8.32, 3.31], [1.43, 7.76, 7.21], [1.65, 10.35, 9.18], [3.0, 8.14, 10.7], [2.25, 3.57, 4.07], [5.02, 3.28, 3.57], [3.14, 6.86, 5.39], [2.53, 4.56, 6.43], [2.36, 9.84, 4.03], [1.82, 2.86, 8.48], [5.62, 6.72, 4.92], [7.27, 1.09, 5.87], [4.79, 5.59, 10.75], [7.79, 1.41, 0.85], [0.0, 0.74, 7.59], [3.93, 10.55, 1.12], [5.86, 5.43, 2.36], [8.29, 0.52, 3.46], [7.02, 6.84, 0.39], [9.35, 9.41, 7.49], [1.46, 8.98, 1.79], [2.91, 1.57, 2.93], [4.87, 9.28, 4.88], [6.82, 4.16, 0.16], [0.53, 9.21, 5.51], [7.71, 3.43, 3.91], [1.48, 5.45, 8.8], [10.76, 0.09, 3.43], [4.77, 1.08, 4.85], [6.57, 9.39, 8.25], [9.19, 8.36, 4.7], [5.81, 0.61, 2.58], [8.36, 0.55, 9.06], [8.72, 5.87, 8.5], [8.6, 9.09, 10.05], [6.86, 3.93, 8.3], [2.06, 1.37, 0.4], [0.01, 5.53, 5.5], [1.52, 3.77, 0.98], [10.61, 2.2, 10.13], [10.74, 2.1, 1.92], [6.3, 10.06, 10.6], [10.61, 10.49, 0.42], [10.27, 2.65, 4.76], [0.11, 4.86, 3.0], [4.33, 8.1, 2.72]], "Si": [[7.47, 10.05, 9.43], [0.81, 2.32, 0.51], [8.38, 7.69, 3.46], [7.47, 5.29, 7.61], [6.18, 5.52, 0.81], [0.36, 4.92, 1.38], [5.41, 8.04, 3.96], [2.34, 4.29, 8.07]]}}, "density": {"method": "The volume that VASP's r²SCAN+rVV10 gave after the learned potential's quench.", "known_error": "It was 4% from the measured density (root mean square) in 45 oxide glasses and dense films.", "g_per_cm3": 7.16}, "thermal_conductivity": {"method": "Calculated by the harmonic theory of Allen and Feldman, in r²SCAN+rVV10 without spin, by our plane-wave PAW DFT code. That relaxed the cell's atoms again at its volume, to 0.003 eV/Å, and found its force constants by perturbation theory, at 500 eV and Γ. They were interpolated to 4×4×4 wavevectors, with the long-ranged forces of the Born charges. A mode's diffusivity sums its couplings to the others by the heat flux, and we gave that sum's delta function a Gaussian's standard deviation of 1.2 meV, which is four spacings of the lower half of the modes. The modes have Bose–Einstein statistics, and the structure is frozen at every temperature. Anharmonicity, the long free paths of sound waves, any electrons' heat and a film's interfaces are left out.", "known_error": "It usually reads low, and it failed its check on films. For about 55 bulk oxide glasses at room temperature, it gave a median 0.8 of the measured value, and 0.65 to 1.1 for eight in ten. About a quarter of those were measured as diffusivities, which we multiplied by our own heat capacities. For 19 oxide and nitride films the median was 0.8 too, but that range was 0.5 to 1.6, and it predicted the changes between one laboratory's films no better than assuming none. In–Zn and In–Ga–Zn oxides read 0.45 to 0.75, and no oxide of Hf or Zr could be checked. Other temperatures are nearly unchecked, and the cold values can be much lower still, as Si₃N₄'s was at 100 K.", "cautions": ["Some of these results are doubtful; see the notes after them."], "at_300_k_w_per_m_k": 0.676, "along_x_y_and_z_at_300_k_w_per_m_k": [0.702, 0.668, 0.656], "by_temperature_w_per_m_k": {"100 K": 0.358, "150 K": 0.477, "200 K": 0.565, "250 K": 0.629, "300 K": 0.676, "400 K": 0.735, "500 K": 0.769, "600 K": 0.79}, "notes_on_the_results": {"cautions": ["In this cell, some interpolated modes away from Γ are imaginary, and are left out."]}}, "dielectric_response": {"method": "Perturbation theory in r²SCAN+rVV10 by our DFT code, on a shifted 2×2×2 mesh, with the ions' part from the harmonic modes at Γ. One soft mode can dominate that part in a cell.", "known_error": "These weren't themselves checked against measurements. In 356 oxide cells both constants were a median 2% above those of a method in VASP, whose static constant erred by about 25% against measured oxides. That one was 1.6 to 1.8 times too high for five of nine films with much La or Zr, and only 0.4 to 0.6 of the four highest measured constants, those of Nb₂O₅, SrTa₂O₆, LaLuO₃ and a bismuth borate.", "electronic_dielectric_constant": 3.79, "static_dielectric_constant": 17.6, "mean_born_charges_e": {"Hf": 4.86, "La": 4.18, "O": -2.3, "Si": 3.41}}, "run_times": ["r²SCAN+rVV10 relaxation, perturbation theory with a field and Allen–Feldman sums in our DFT code (96 atoms): 1,337 s on 16 vCPUs (AMD EPYC)."]}